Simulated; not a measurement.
{"formula": "Na2Co(SO4)2·4H2O", "space_group": "P2_1/c", "property": "refractive index and optical absorption", "method": {"name": "r²SCAN+U by independent particles, moved to HSE06's gap, without excitons, local fields, phonons or spin–orbit coupling", "program": "dft", "known_error": "We have no test on magnets, and in our tests on 54 other crystals with direct gaps over 1.2 eV, it missed the refractive index measured below the gap by 3% on average."}, "notes": ["In a magnet one shift for all transitions is crude, and those within an ion's own shell, which colour many such crystals, are missing.", "The onsets share the error of HSE06's gap. In our tests on 44 magnetic insulators of 3d metals, HSE06 missed the measured gap, mostly an edge of absorption, by 0.7 eV on average, and was usually too wide.", "The remaining notes are on the crystal's structure and ground state.", "In our tests on oxides, the gap in r²SCAN with a U missed measured ones by 0.5 eV on average, and was about as often too wide as too narrow.", "r²SCAN+U can choose the wrong magnetic order, or give one to a crystal that really has none."], "caution": "Some of these results are doubtful; see the notes after them.", "structure": {"cell": {"a": 5.488, "b": 8.204, "c": 11.06, "beta": 99.76}, "sites": [["Na", "4e", 0.1213, 0.0737, 0.364], ["Co", "2a", 0, 0, 0], ["H", "4e", 0.2233, 0.6404, 0.3419], ["H", "4e", 0.2331, 0.0498, 0.8175], ["H", "4e", 0.2405, 0.7221, 0.0125], ["H", "4e", 0.3282, 0.6967, 0.6373], ["S", "4e", 0.3754, 0.213, 0.6368], ["O", "4e", 0.1238, 0.54, 0.3336], ["O", "4e", 0.1794, 0.715, 0.5764], ["O", "4e", 0.208, 0.0855, 0.5791], ["O", "4e", 0.3211, 0.1284, 0.0736], ["O", "4e", 0.3554, 0.2289, 0.7693], ["O", "4e", 0.3624, 0.6707, 0.8701]], "relaxed_in": "r²SCAN+U (U = 2.3 eV on Co)", "starting_structure": "a calculated one from the Materials Project"}, "values": {"refractive_index_at_long_wavelengths": 1.54, "electronic_permittivity": 2.37, "refractive_index_at_589_nm": 1.55, "refractive_index_at_589_nm_by_polarisation": {"at 28° from c": 1.54, "at 38° from a": 1.55, "along b": 1.56}, "birefringence_at_long_wavelengths": 0.014, "birefringence_at_589_nm": 0.015, "abbe_number": 76, "onset_of_direct_absorption_at_1_per_μm_eV": 5.79, "onset_above_band_gap_eV": 0.69, "onset_of_direct_absorption_at_10_per_μm_eV": 6.97, "direct_absorption_at_589_nm_per_μm": 0, "efficiency_of_an_ideal_solar_cell_0.5_μm_thick_by_direct_absorption_percent": 0.0}, "measured": ["Measured: refractive index 1.517 (at 589 nm, middle principal value).", "Measured: refractive index 1.509 (at 589 nm, least principal value).", "Measured: refractive index 1.522 (at 589 nm, greatest principal value)."], "ground_state": {"method": "r²SCAN+U", "program": "dft", "energy_above_hull_meV_per_atom": 0, "magnetic_order": "ferromagnetic", "kind_of_order_is_decided_in_this_method": false}, "notes_on_the_results": {"notes": ["Every transition is moved up by 1.12 eV, which makes the least direct gap 5.12 eV, as in HSE06. The band gap in HSE06 is 5.10 eV, and without phonons nothing is absorbed between the two.", "The transition across r²SCAN+U's least direct gap, at Γ, is forbidden or nearly so: its Kane energy 2|p|²/m is under 0.01 eV. No transition at that point up to 3.0 eV higher has a mean Kane energy of 1 eV.", "Direct absorption that is under 1 per μm, but can still matter in a thick piece, begins at the least direct gap of 5.12 eV.", "Some polarisation reaches 1 per μm at 5.78 eV, but from 6.12 to 6.80 eV none does, and only at 7.28 eV do they all. The first polarisation lies at 39° from a and the last at 15° from a, 54° apart. In between, the strongest absorption falls back to 0.00 per μm, at 6.40 eV.", "Up to 12 eV, the mean ε₂, smoothed, has peaks of 0.24 at 5.9 eV, 0.35 at 7.0 eV and 3.0 at 10.9 eV.", "A weaker band lies below the main absorption, and the onset at 1 per μm may be either's.", "The remaining notes are on the crystal's structure and ground state.", "The magnetic order is undecided, since the lowest states are too close to rank with confidence."]}, "run_times": {"this_property": ["HSE06 single point with band energies (50 atoms, 18 k-points, bands at 6 k-points, spin-polarised): 3.1 min on 16 vCPUs (AMD EPYC).", "r²SCAN+U single point with independent-particle optics, 2 runs (50 atoms, 84 k-points, spin-polarised): 3.4 min (1 k-point for the optics, 86 empty bands) and 25 min (130 empty bands) on 16 vCPUs (AMD EPYC).", "Together these used 8.5 vCPU-hours."]}}